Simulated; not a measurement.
{"formula": "Ru2TiGe", "space_group": "Fm-3m", "property": "relaxed structure and formation energy", "method": {"name": "r²SCAN", "program": "dft", "known_error": "On alloys and other crystals with few anions or none in our tests, it missed measured formation enthalpies by 0.05 eV per atom and volumes by 1.5% on average."}, "notes": ["A learned potential took the relaxation's first steps, and DFT finished it. No distortion of lower symmetry was looked for, except any that an order of spins or orbitals brings, so the crystal may be unstable against one.", "The hull is built from a list of measured and predicted phases of these elements, in the same method. Most of those were relaxed by a learned potential and then loosely by DFT, which in a few left the potential's cell as it was.", "In our tests the cohesive energies of 22 transition metals missed by 0.4 eV per atom on average, and a compound carries its elements' errors in proportion.", "The formation energy is relative to hcp Ru, ω-Ti (lower in r²SCAN than its usual form) and diamond Ge.", "Our list of phases has no other structure of this formula, so none was compared.", "The relaxed crystal is itself among the listed phases, one from the Materials Project.", "In an intermetallic compound, boride, carbide or silicide of a transition metal, the gap in r²SCAN can be too wide as well as too narrow."], "caution": "Some of these results are doubtful; see the notes after them.", "structure": {"cell": {"a": 6.039}, "sites": [["Ru", "8c", 0.25, 0.25, 0.25], ["Ti", "4a", 0, 0, 0], ["Ge", "4b", 0.5, 0.5, 0.5]], "relaxed_in": "r²SCAN", "before_relaxation": {"source": "a calculated one from the Materials Cloud three-dimensional crystals database, as copied in the data set Massive Atomic Diversity", "space_group": "Fm-3m", "cell": {"a": 6.007}, "sites": [["Ru", "8c", 0.25, 0.25, 0.25], ["Ti", "4a", 0, 0, 0], ["Ge", "4b", 0.5, 0.5, 0.5]]}}, "values": {"formation_energy_eV_per_atom": -0.764, "energy_above_hull_meV_per_atom": 0, "cohesive_energy_eV_per_atom": 6.05, "band_gap_eV": 0.07, "gap_is_direct": false, "least_direct_gap_eV": 0.4, "density_g_per_cm3": 9.73, "volume_Å3_per_atom": 13.77, "magnetic_order": "none", "dimensions_of_bonding": 3, "is_polar": false, "nearest_neighbours_Å": {"Ru–Ge": 2.62, "Ru–Ti": 2.62}, "neighbours": {"Ru": "4 Ge at 2.62 Å, 4 Ti at 2.62 Å and 6 Ru at 3.02 Å", "Ti": "8 Ru at 2.62 Å and 6 Ge at 3.02 Å", "Ge": "8 Ru at 2.62 Å and 6 Ti at 3.02 Å"}, "lowest_mixture_of_other_formulas": [{"formula": "TiRu", "space_group": "Pm-3m", "share_of_atoms": 0.5, "formation_energy_eV_per_atom": -0.839, "structure_is_from": "the Materials Project"}, {"formula": "Ru2Ge3", "space_group": "Pbcn", "share_of_atoms": 0.417, "formation_energy_eV_per_atom": -0.326, "structure_is_from": "the Materials Project"}, {"formula": "Ru", "share_of_atoms": 0.083}], "energy_above_that_mixture_meV_per_atom": -208}, "notes_on_the_results": {"notes": ["With a gap as narrow as this crystal's, r²SCAN can put the wrong valley lowest, as it does in Ge.", "No lower state came from starting with parallel spins.", "The band gap is indirect, from Γ to X. The least direct gap lies at Γ."]}, "run_times": {"relaxation_and_ground_state": ["r²SCAN single point, 5 runs (4 atoms): from 3 s (8×8×8 k-mesh, spin-polarised, light settings) to 8 s (6×6×6 k-mesh, spin-polarised) on 4 vCPUs (AMD EPYC), summing to 25 s.", "r²SCAN relaxation, 2 runs (4 atoms): 8 s (16×16×16 k-mesh, 2 steps) and 13 s (9×9×9 k-mesh, 4 steps) on 4 vCPUs (AMD EPYC).", "r²SCAN single point with band energies, 3 runs (4 atoms, 9×9×9 k-mesh): from 2 s (bands at 11 k-points) to 3 s (bands at 132 k-points) on 4 vCPUs (AMD EPYC), summing to 7 s.", "Together these used 3.5 vCPU-minutes."]}}